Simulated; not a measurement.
{"formula": "Hf2Pt2AlSb", "space_group": "I-42d", "property": "large polarons", "method": {"name": "r²SCAN, by Fröhlich's model and Feynman's solution of it, from the band masses, the Born charges and the vibrations at Γ", "program": "dft", "known_error": "In our tests on six simple semiconductors and halides, the electrons' coupling lay within 20% of the value that follows from measurements in five (listed by Devreese, arXiv:cond-mat/0004497) and was half of it in CuCl (whose measured phonon we took from memory), and holes, edges of d or f bands and compounds of Pb, Bi or Po weren't tested."}, "notes": ["Spin–orbit coupling is left out. Where an edge is made of the levels of Hf or Pt or Sb, other than s levels, it can change that carrier's mass severalfold, and the other values change with the mass.", "Masses are in electron masses, at the polar phonons' energy from each band edge, and α is the Fröhlich coupling. The model leaves out short-range forces, which can trap a carrier whatever its α.", "Here k is in the reciprocal vectors of the cell that is given.", "The remaining notes are on the crystal's structure and ground state.", "In an intermetallic compound, boride, carbide or silicide of a transition metal, the gap in r²SCAN can be too wide as well as too narrow.", "With spin–orbit coupling a gap in r²SCAN is usually too narrow, so it needn't be nearer the real one than the gap without."], "caution": "Some of these results are doubtful; see the notes after them.", "values": {"electron_frohlich_coupling": 0.307, "electron_polaron_binding_meV": 7.4, "electron_polaron_mass_m_e": 0.79, "hole_frohlich_coupling": null, "hole_polaron_binding_meV": null, "hole_polaron_mass_m_e": null, "mean_longitudinal_polar_phonon_meV": 24}, "structure": {"cell": {"a": 6.266, "c": 12.53}, "sites": [["Hf", "8c", 0, 0, 0.2455], ["Pt", "8d", 0.2393, 0.25, 0.125], ["Al", "4a", 0, 0, 0], ["Sb", "4b", 0, 0, 0.5]], "relaxed_in": "r²SCAN", "starting_structure": "a calculated one from the Open Quantum Materials Database"}, "ground_state": {"method": "r²SCAN", "program": "dft", "energy_above_hull_meV_per_atom": 0, "magnetic_order": "none"}, "notes_on_the_results": {"notes": ["ε∞ is 15.00 and ε₀ is 19.3, and 1/ε∞ − 1/ε₀, as a mean over directions, is 0.0148. The longitudinal polar modes that screen most lie between 21 and 36 meV.", "Electrons, at Γ: the conductivity mass is 0.75, and α uses ⟨√m⟩² = 0.75. Summed over the polar modes, α is 0.31, and with a mean phonon of 24 meV the length √(ħ/2mω) is 14.5 Å. The polaron is bound by 7.4 meV, and its mass is 0.79. Another valley at a point near k = (0.1, 0, 1), 0.09 eV further from the gap, is left out.", "Holes, at Γ: the conductivity mass is 1.1, and α uses ⟨√m⟩² = 1.6, over 3 bands. Summed over the polar modes, α is 0.45, and with a mean phonon of 24 meV the length √(ħ/2mω) is 9.9 Å. The polaron is bound by 10.8 meV, and its mass is 1.2. By direction and band, the masses run from about 0.24 to 15 or more, so one mass stands for them only roughly. None of these numbers for the holes counts as a value, since in r²SCAN another valley, or a flat stretch of the band, lies within 0.05 eV of their edge, and the model leaves that out. By another interpolation of the bands, summed over the whole zone with any other valleys, the conductivity mass is about 0.94 instead.", "Each band within 0.12 eV of an edge is calculated out to 0.4 Å⁻¹ from it, and interpolated smoothly between the calculated directions. The conductivity mass is from the carriers' mean squared speed in those bands, by Boltzmann's weights. Their kT is set to two fifths of the phonons' energy, so that a parabolic band's current would be carried at that energy.", "For the coupling and the range of masses, a band is taken as a parabola in each direction, which understates α and the polaron's mass where it flattens further out. Where it doesn't reach the phonons' energy, the parabola is fitted where it comes nearest to that, and is rough. In the coupling, a split-off band counts by its Boltzmann factor at 300 K, or is left out if it's over 0.04 eV away and flat in some direction. A polaron's mass is the conductivity mass times the factor that Feynman's whole solution gives for the ellipsoid that best fits its band.", "With so narrow a calculated gap, ε∞ and a light band's mass can be far off, and the polarons' values with them."]}, "run_times": {"this_property": ["r²SCAN DFPT Γ-point phonons, permittivity and Born charges with their ground state (12 atoms, 5×5×5 k-mesh, further k-points of its own for the field's response): 93 s on 16 vCPUs (AMD EPYC).", "r²SCAN single point with band energies, 4 runs (12 atoms, 36 k-points): from 11 s (bands at 3 k-points) to 37 s (bands at 49 k-points) on 4 vCPUs (AMD EPYC), summing to 81 s.", "r²SCAN single point with band energies (12 atoms, 36 k-points, bands at 15 k-points): 30 s on 4 vCPUs (Intel Xeon).", "Together these used 32 vCPU-minutes."]}}